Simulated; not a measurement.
{"formula": "Li2TlMnCl6", "space_group": "P-1", "property": "relaxed structure and formation energy", "method": {"name": "r²SCAN+U+rVV10 (U = 1.7 eV on Mn)", "program": "our DFT code", "known_error": "On oxides and halides with a U in our tests, it missed measured formation enthalpies by 0.03 eV per atom and volumes by 2% on average. Its competing phases and elements may have used any of our builds. Put on one zero, their energies agreed within 0.13 meV per atom in nine of ten, but about one magnetic run in fifty ended in another state."}, "notes": ["A learned potential took the relaxation's first steps, and DFT finished it. No distortion of lower symmetry was looked for, except any that an order of spins or orbitals brings, so the crystal may be unstable against one.", "The values with spin–orbit coupling rest on a further run, with no atom moved and the spins started along c. All the others leave it out. In our tests on six compounds, our DFT code and VASP differed by 0.01 eV per atom on average in the coupling's effect on the formation energy.", "The hull is built from a list of measured and predicted phases of these elements, in the same method. Most of those were relaxed by a learned potential and then loosely by DFT, which in a few left the potential's cell as it was.", "The energies of the metals with a U, and of O₂, F₂ and Cl₂, each have a shift that is fitted to measured formation enthalpies.", "A label such as Cl1 counts that element's sites, in the structure's order.", "The formation energy is relative to bcc Li, hcp Tl, Mn's fitted energy and Cl₂'s fitted energy.", "Our list of phases has no other structure of this formula, so none was compared.", "In our tests on five chlorides and bromides, the gap in r²SCAN with a U was up to 1.5 eV too narrow.", "r²SCAN+U+rVV10 can choose the wrong magnetic order, or give one to a crystal that really has none."], "caution": "Some of these results are doubtful; see the notes after them.", "structure": {"cell": {"a": 6.14, "b": 6.204, "c": 8.17, "alpha": 69.66, "beta": 66.52, "gamma": 62.71}, "sites": [["Li", "2i", 0.1546, 0.166, 0.488], ["Tl", "1a", 0, 0, 0], ["Mn", "1h", 0.5, 0.5, 0.5], ["Cl", "2i", 0.1197, 0.4449, 0.6844], ["Cl", "2i", 0.2465, 0.8871, 0.3038], ["Cl", "2i", 0.4445, 0.7494, 0.6811]], "relaxed_in": "r²SCAN+U+rVV10 (U = 1.7 eV on Mn)", "before_relaxation": {"source": "a calculated one from the Alexandria database", "space_group": "P-1", "cell": {"a": 6.241, "b": 6.298, "c": 8.243, "alpha": 71.64, "beta": 67.76, "gamma": 63.96}, "sites": [["Li", "2i", 0.1457, 0.1778, 0.4794], ["Tl", "1a", 0, 0, 0], ["Mn", "1h", 0.5, 0.5, 0.5], ["Cl", "2i", 0.1341, 0.444, 0.6808], ["Cl", "2i", 0.2393, 0.8789, 0.3102], ["Cl", "2i", 0.4535, 0.7444, 0.6778]]}}, "values": {"formation_energy_eV_per_atom": -1.545, "energy_above_hull_meV_per_atom": 69, "band_gap_eV": 0.2, "gap_is_direct": false, "least_direct_gap_eV": 0.34, "density_g_per_cm3": 3.25, "volume_Å3_per_atom": 24.84, "magnetic_order": "ferromagnetic", "kind_of_order_is_decided_in_this_method": false, "net_moment_μB_per_formula_unit": 4.0, "formation_energy_with_spin_orbit_eV_per_atom": -1.526, "band_gap_with_spin_orbit_eV": 0.19, "dimensions_of_bonding": 3, "is_polar": false, "nearest_neighbours_Å": {"Mn–Cl": 2.33, "Li–Cl": 2.41, "Tl–Cl": 3.12}, "neighbours": {"Li": "6 Cl at 2.41 to 2.74 Å [LiCl₆ octahedron, uneven bonds, angles 79 to 97°]", "Tl": "6 Cl (2 at 3.12, 2 at 3.15 and 2 at 3.20 Å)", "Mn": "6 Cl (4 at 2.33 and 2 at 2.58 Å) [MnCl₆ octahedron, uneven bonds]", "Cl1": "1 Mn at 2.33 Å, 2 Li at 2.54 and 2.63 Å and 1 Tl at 3.20 Å", "Cl2": "2 Li at 2.41 and 2.47 Å, 1 Mn at 2.58 Å and 1 Tl at 3.12 Å", "Cl3": "1 Mn at 2.33 Å, 2 Li at 2.49 and 2.74 Å and 1 Tl at 3.15 Å"}, "shortest_distances_of_other_pairs_Å": {"Li–Li": 3.3, "Li–Mn": 3.56, "Li–Tl": 3.77}, "lowest_mixture_of_other_formulas": [{"formula": "Li2MnCl4", "space_group": "Imma", "share_of_atoms": 0.35, "formation_energy_eV_per_atom": -1.883, "structure_is_from": "the Materials Project"}, {"formula": "TlMnCl3", "space_group": "Pnma", "share_of_atoms": 0.25, "formation_energy_eV_per_atom": -1.48, "structure_is_from": "the Materials Project"}, {"formula": "LiCl", "space_group": "Fm-3m", "share_of_atoms": 0.2, "formation_energy_eV_per_atom": -2.07, "structure_is_from": "the Materials Project"}, {"formula": "TlCl3", "space_group": "C2/m", "share_of_atoms": 0.2, "formation_energy_eV_per_atom": -0.855, "structure_is_from": "the Materials Project"}], "energy_above_that_mixture_meV_per_atom": 69}, "notes_on_the_results": {"notes": ["Through its 6 Cl, Li shares a face with 1 Tl, edges with 3 Li and 3 Mn, and corners with 3 Tl. Through its 6 Cl, Tl shares faces with 2 Li, and corners with 6 Li and 6 Mn. Through its 6 Cl, Mn shares edges with 6 Li, and corners with 6 Tl.", "The magnetic order is undecided, since the lowest states are too close to rank with confidence.", "The gap depends on the order: in r²SCAN+U+rVV10 and on the same k-points, another state, with opposed spins and no net moment, has a gap that is 0.18 eV wider.", "Occupations of the d shells' natural orbitals, out of 1 for each spin, with U = 1.7 eV on Mn: Mn, majority 1.00 × 3, 0.99, 0.62 and minority 0.24, 0.15, 0.06, 0.05 × 2.", "The electrons with a U may settle in several states, and this is the lowest that a search found in this cell.", "The band gap is indirect, from the zone-boundary point k = (0.5, 0, 0.5) to the zone-boundary point k = (0.5, 0, 0). Both edges of the gap belong to the majority spin. The least direct gap within one spin lies at a point near k = (0.45, 0.07, 0.63). Here k is in the reciprocal axes of the conventional cell.", "Spin–orbit coupling changes the gap by at most a third, and on average narrows the direct gaps by under a third of the least one, so the bands are taken not to be inverted by it."]}, "run_times": {"relaxation_and_ground_state": ["The learned potential PET-OMat, first guess at the structure, which DFT may not use (10 atoms): 10 s on 4 vCPUs (AMD EPYC).", "Our DFT code, r²SCAN+U+rVV10 single point, 14 runs (spin-polarised): from 7 s (10 atoms, 48 k-points) to 26 s (10 atoms, 192 k-points) on 16 vCPUs, summing to 2.7 min.", "Our DFT code, r²SCAN+U+rVV10 single point, 2 runs (10 atoms, 3×3×3 k-mesh, spin-polarised, light settings): 15 to 16 s each on 4 vCPUs (Intel Xeon).", "Our DFT code, r²SCAN+U+rVV10 search for the lowest filling of the orbitals, 2 runs (10 atoms, 12 k-points, spin-polarised, light settings): 27 to 29 s each on 4 vCPUs (Intel Xeon).", "Our DFT code, r²SCAN+U+rVV10 relaxation, 4 runs (spin-polarised): from 13 s (10 atoms, 168 k-points, 2 steps) to 35 s (10 atoms, 180 k-points, 2 steps) on 16 vCPUs, summing to 1.7 min.", "Our DFT code, r²SCAN+U+rVV10 single point with band energies, 4 runs (10 atoms, spin-polarised): from 9 s (48 k-points, bands at 19 k-points) to 38 s (180 k-points, bands at 322 k-points) on 16 vCPUs (Intel Xeon), summing to 95 s.", "Our DFT code, r²SCAN+U+rVV10+SOC single point with band energies, 2 runs (10 atoms, 48 k-points): 20 s (bands at 19 k-points) and 31 s (with a search for the band edges over many further k-points) on 16 vCPUs (Intel Xeon).", "Together these used 1.9 vCPU-hours."]}}